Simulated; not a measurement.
{"formula": "TaCrNi6", "space_group": "Pmm2", "property": "relaxed structure and formation energy", "method": {"name": "r²SCAN", "program": "dft", "known_error": "On magnetic metals in our tests, it missed measured formation enthalpies by 0.08 eV per atom and volumes by 2% on average. Its competing phases and elements may have used any of our builds. Put on one zero, their energies agreed within 0.13 meV per atom in nine of ten, but about one magnetic run in fifty ended in another state."}, "notes": ["A learned potential took the relaxation's first steps, and DFT finished it. No distortion of lower symmetry was looked for, except any that an order of spins or orbitals brings, so the crystal may be unstable against one.", "The values with spin–orbit coupling rest on a further run, with no atom moved and the spins started along c. All the others leave it out.", "The hull is built from a list of measured and predicted phases of these elements, in the same method. Most of those were relaxed by a learned potential and then loosely by DFT, which in a few left the potential's cell as it was.", "In our tests the cohesive energies of 22 transition metals missed by 0.4 eV per atom on average, and a compound carries its elements' errors in proportion.", "The states at the Fermi level are averaged over about 0.1 eV.", "A label such as Ni1 counts that element's sites, in the structure's order.", "The formation energy is relative to bcc Ta, antiferromagnetic bcc Cr and ferromagnetic fcc Ni.", "Our list of phases has no other structure of this formula, so none was compared.", "r²SCAN puts the magnetic metals Cr, Fe and Co too low in energy beside many of their compounds, so one that has been made can seem unstable, most of all where that element is among its competing phases. In our tests, the formation energies of CoSb, Co₂P, Zr₂Co, HfCo₂, FeGe, FeSi and Cr₃Si lay about 0.1 to 0.2 eV per atom above measured ones, but those of Pt's alloys with Cr or Fe (CrPt₃, FePt, FePt₃ and Fe₃Pt) lay about as far below.", "r²SCAN can give a metal moments that are too large, or that the real one lacks, and can choose the wrong order."], "structure": {"cell": {"a": 4.122, "b": 5.048, "c": 4.422}, "sites": [["Ta", "1a", 0, 0, 0], ["Cr", "1d", 0.5, 0.5, 0.3118], ["Ni", "1b", 0, 0.5, 0.9911], ["Ni", "1c", 0.5, 0, 0.3473], ["Ni", "2g", 0, 0.2564, 0.4946], ["Ni", "2h", 0.5, 0.2589, 0.8172]], "relaxed_in": "r²SCAN", "before_relaxation": {"source": "a guess, made by putting other elements into another crystal's structure, and relaxing or resizing it with learned potentials", "space_group": "Pmm2", "cell": {"a": 4.113, "b": 5.032, "c": 4.419}, "sites": [["Ta", "1a", 0, 0, 0], ["Cr", "1d", 0.5, 0.5, 0.3158], ["Ni", "1b", 0, 0.5, 0.9931], ["Ni", "1c", 0.5, 0, 0.3479], ["Ni", "2g", 0, 0.2566, 0.4965], ["Ni", "2h", 0.5, 0.2595, 0.8207]]}}, "values": {"formation_energy_eV_per_atom": -0.147, "energy_above_hull_meV_per_atom": 23, "cohesive_energy_eV_per_atom": 5.07, "band_gap_eV": 0.0, "states_at_fermi_level_per_eV_per_atom": 0.7, "unenhanced_sommerfeld_coefficient_mJ_per_K2_per_mol_of_atoms": 1.66, "density_g_per_cm3": 10.56, "volume_Å3_per_atom": 11.5, "magnetic_order": "antiferromagnetic", "kind_of_order_is_decided_in_this_method": true, "net_moment_μB_per_formula_unit": 0.0, "formation_energy_with_spin_orbit_eV_per_atom": -0.15, "band_gap_with_spin_orbit_eV": 0.0, "states_at_fermi_level_with_spin_orbit_per_eV_per_atom": 0.7, "dimensions_of_bonding": 3, "is_polar": true, "nearest_neighbours_Å": {"Ni–Ni": 2.43, "Cr–Ni": 2.5, "Ta–Ni": 2.52}, "neighbours": {"Ta": "12 Ni at 2.52 to 2.58 Å [anticuboctahedron]", "Cr": "12 Ni (4 at 2.50, 6 at 2.53 and 2 at 2.54 Å) [anticuboctahedron]", "Ni1": "2 Cr at 2.50 Å, 8 Ni (4 at 2.51, 2 at 2.52 and 2 at 2.54 Å) and 2 Ta at 2.52 Å [anticuboctahedron]", "Ni2": "8 Ni (2 at 2.45, 4 at 2.52 and 2 at 2.68 Å), 2 Cr at 2.53 Å and 2 Ta at 2.57 Å [anticuboctahedron]", "Ni3": "8 Ni at 2.46 to 2.59 Å, 2 Cr at 2.53 Å and 2 Ta at 2.54 and 2.58 Å [anticuboctahedron]", "Ni4": "8 Ni at 2.43 to 2.68 Å, 2 Cr at 2.50 and 2.54 Å and 2 Ta at 2.57 Å [anticuboctahedron]"}, "shortest_distances_of_other_pairs_Å": {"Ta–Cr": 3.54}, "lowest_mixture_of_other_formulas": [{"formula": "TaNi3", "space_group": "I4/mmm", "share_of_atoms": 0.5, "formation_energy_eV_per_atom": -0.341, "structure_is_from": "the Materials Project"}, {"formula": "Ni", "share_of_atoms": 0.375}, {"formula": "Cr", "share_of_atoms": 0.125}], "energy_above_that_mixture_meV_per_atom": 23}, "notes_on_the_results": {"notes": ["The relaxed crystal is itself among the listed phases, one built by analogy with a form of TaMoNi₆."]}, "run_times": {"relaxation_and_ground_state": ["The learned potential PET-OMat, first guess at the structure, which DFT may not use (8 atoms): 9 s on 4 vCPUs (AMD EPYC).", "r²SCAN single point, 7 runs (8 atoms): from 12 s (360 k-points, light settings) to 25 s (384 k-points, spin-polarised, light settings) on 4 vCPUs, summing to 2.4 min.", "r²SCAN single point, 10 runs (spin-polarised): from 15 s (16 atoms, 192 k-points, light settings) to 43 s (16 atoms, 8×8×8 k-mesh) on 16 vCPUs, summing to 3.8 min.", "r²SCAN relaxation, 2 runs (spin-polarised, 5 steps): 22 s (8 atoms, 420 k-points) and 40 s (16 atoms, 6×6×6 k-mesh) on 16 vCPUs (AMD EPYC).", "r²SCAN single point with band energies (16 atoms, 8×8×8 k-mesh, bands at 239 k-points, spin-polarised): 1.8 min on 16 vCPUs (AMD EPYC).", "r²SCAN single point with density of states (16 atoms, 5×5×5 k-mesh, 10×10×10 k-mesh for the density of states, spin-polarised): 44 s on 16 vCPUs (Intel Xeon).", "r²SCAN+SOC single point with density of states (16 atoms, 5×5×5 k-mesh, 10×10×10 k-mesh for the density of states): 1.7 min on 16 vCPUs (Intel Xeon).", "Together these used 2.6 vCPU-hours."]}}